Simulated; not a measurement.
{"material": "YRh₂ on N-terminated diamond(110)", "family": "contacts to diamond", "design": {"semiconductor": "diamond", "face": "(110)", "contact": "YRh2", "termination": "N"}, "name": "YRh₂ on N-terminated diamond(110)", "semiconductor": "diamond", "semiconductor_face": "(110)", "contact": "YRh2", "contact_structure": "relaxed from COD 1537870", "contact_space_group": "Fd-3m", "spin": "none, so any magnetic order is left out", "terminating_element": "N", "segregated_element": null, "method": "Periodic cells of alternating semiconductor and contact, each with two interfaces and its own orientation of the contact, which takes the strain. The learned potential PET-MAD chose each cell's endings and arrangement. Our DFT code then relaxed all but the semiconductor's middle in r²SCAN (PAW, 480 eV). A barrier joins r²SCAN's Fermi level to the bulk's HSE06 band edges through the electrostatic potential in that middle, with spin–orbit coupling in the valence edge. It and the interface energy are means of the cell's two interfaces. The interface energy is against the bulk semiconductor and the strained contact, whose strain energy is the learned potential's, at the chemical potentials given, which are in the middle of any range that is left free, and against the pure element for any added atoms. That with no reservoir has each cell at the potentials that favour it least, of those that the two crystals allow. A relaxation has settled once its forces are under 0.12 eV/Å and the next step promises under 0.03 eV, or once they are under 0.35 eV/Å and two steps have gained under 0.03 eV.", "check_against_measurements": {"summary": "This method failed its comparison with measurements on such contacts. Against published hole barriers of 38 contacts on bare or terminated diamond, it was 0.62 eV off (root mean square), and 0.31 eV too high on average. The difference between two contacts or terminations was 0.66 eV off, which ties with the 0.67 eV of predicting none. Compounds and interface energies are unchecked. That comparison came before terminated faces were made to keep their order, and a rerun of most of those cases was no better. The calculated gap is 5.30 eV, against a measured 5.47 (as quoted by Baumann and Nemanich, Journal of Applied Physics 83, 2072, 1998). So these values are this method's, and aren't known to be a real contact's.", "properties": {}}, "notes": ["every interface is clean and at 0 K; the search lets the outer 3 to 4 Å of each crystal mix, which for a reactive metal can take up most or all of the contact, as that may be only 11 Å thick", "the search is short and can miss the lowest arrangement, and the barriers have no image lowering or band bending", "the k-mesh is shifted to leave out the zone's centre, so states at a band's very edge aren't sampled; a negative barrier means that the Fermi level lies in the band, and its size is rough", "VASP supplied the band edges' small steps from the k-mesh to the true extrema, and the spin–orbit shift", "each face has one terminating atom for each of its outer atoms, and the search favoured arrangements that keep that layer on it under the contact"], "caution": "Some of these results are doubtful; see the notes after them.", "electron_barrier_eV": 2.89, "hole_barrier_eV": 2.41, "hse06_band_gap_eV": 5.3, "interface_energy_J_per_m2": 5.9, "interface_energy_with_no_reservoir_J_per_m2": 6.31, "values_are": "means over the cells", "cells_without_a_result": 0, "barrier_standard_error_eV": 0.15, "barrier_standard_error_is": "from these cells' scatter", "chemical_potentials_against_the_elements_eV": {"C": 0.0, "Y": -1.18, "Rh": -0.59}, "cells": [{"contact_face": "(100)", "contact_strains_percent": [0.7, -5.0], "area_angstrom2": 53.8, "formula": "C180N24Rh24Y14", "electron_barrier_eV": 3.18, "hole_barrier_eV": 2.11, "interface_energy_J_per_m2": 5.9, "k_mesh": [4, 4, 1], "largest_force_eV_per_angstrom": 0.151, "relaxation_settled": true, "thickest_mixed_layer_angstrom": 0.0, "contact_atoms": 38, "contact_atoms_over_3.6_angstrom_from_the_semiconductors": 34, "structure_from_the_learned_potential": {"lattice_angstrom": [[0.0, 7.121, 0.0], [-7.553, 0.0, 0.0], [3.769, -0.667, 35.879]], "species": ["Rh", "Rh", "Rh", "Rh", "Y", "Y", "Rh", "Rh", "Rh", "Rh", "Y", "Y", "N", "N", "N", "N", "N", "N", "N", "N", "N", "N", "N", "N", "C", "C", "C", "C", "C", "C", "C", "C", "C", "C", "C", "C", "C", "C", "C", "C", "C", "C", "C", "C", "C", "C", "C", "C", "C", "C", "C", "C", "C", "C", "C", "C", "C", "C", "C", "C", "C", "C", "C", "C", "C", "C", "C", "C", "C", "C", "C", "C", "C", "C", "C", "C", "C", "C", "C", "C", "C", "C", "C", "C", "C", "C", "C", "C", "C", "C", "C", "C", "C", "C", "C", "C", "C", "C", "C", "C", "C", "C", "C", "C", "C", "C", "C", "C", "C", "C", "C", "C", "C", "C", "C", "C", "C", "C", "C", "C", "C", "C", "C", "C", "C", "C", "C", "C", "C", "C", "C", "C", "C", "C", "C", "C", "C", "C", "C", "C", "C", "C", "C", "C", "C", "C", "C", "C", "C", "C", "C", "C", "C", "C", "C", "C", "C", "C", "C", "C", "C", "C", "C", "C", "C", "C", "C", "C", "C", "C", "C", "C", "C", "C", "C", "C", "C", "C", "C", "C", "C", "C", "C", "C", "C", "C", "C", "C", "C", "C", "C", "C", "C", "C", "C", "C", "C", "C", "C", "C", "C", "C", "C", "C", "N", "N", "N", "N", "N", "N", "N", "N", "N", "N", "N", "N", "Y", "Y", "Rh", "Rh", "Rh", "Rh", "Y", "Y", "Rh", "Rh", "Rh", "Rh", "Y", "Y", "Rh", "Rh", "Rh", "Rh", "Y", "Y", "Rh", "Rh", "Rh", "Rh", "Y", "Y"], "cartesian_positions_angstrom": [[-3.48, 7.032, -15.662], [-1.531, 1.644, -15.649], [-7.241, 3.46, -15.611], [-5.303, 5.205, -15.614], [-2.506, 4.342, -14.884], [-6.283, 0.79, -14.741], [-3.469, 1.765, -13.878], [-1.59, 6.922, -13.845], [-7.206, 5.311, -13.799], [-5.379, 3.404, -13.742], [-4.197, 6.096, -12.508], [-0.916, 2.472, -12.494], [-2.86, 6.922, -10.761], [-2.174, 3.368, -10.75], [-4.101, 4.612, -10.712], [-0.944, 1.036, -10.687], [-3.841, 0.784, -10.659], [-1.184, 4.347, -10.656], [-5.105, 3.657, -10.644], [-7.489, 0.089, -10.62], [-6.345, 4.47, -10.591], [-6.253, 0.904, -10.588], [-7.463, 3.576, -10.55], [-5.132, 0.019, -10.545], [-2.608, 6.185, -9.525], [-2.426, 2.621, -9.521], [-3.757, 1.78, -9.51], [-1.283, 5.338, -9.504], [-5.018, 2.696, -9.459], [-0.02, 6.254, -9.449], [-3.871, 5.308, -9.445], [-1.162, 1.747, -9.43], [-6.256, 1.798, -9.398], [-6.333, 5.357, -9.4], [-5.089, 6.246, -9.366], [-7.496, 2.686, -9.368], [-2.502, 3.544, -8.232], [-2.529, 7.101, -8.23], [-3.763, 0.903, -8.197], [-3.786, 4.428, -8.201], [-1.268, 4.462, -8.198], [-1.249, 0.868, -8.191], [-5.033, 3.551, -8.172], [-7.551, 7.114, -8.164], [-6.298, 4.462, -8.149], [-5.041, 0.015, -8.148], [-7.547, 3.572, -8.147], [-6.284, 0.904, -8.146], [-2.514, 2.668, -6.944], [-3.77, 1.784, -6.929], [-2.522, 6.224, -6.94], [-1.261, 5.343, -6.927], [-3.774, 5.336, -6.933], [-1.263, 1.776, -6.924], [-5.037, 2.667, -6.914], [-7.551, 6.232, -6.908], [-5.034, 6.232, -6.902], [-6.296, 5.342, -6.899], [-0.004, 2.677, -6.897], [-6.3, 1.784, -6.9], [-3.776, 4.452, -5.671], [-2.519, 3.559, -5.672], [-2.521, 0.001, -5.671], [-3.775, 0.891, -5.663], [-1.265, 4.448, -5.662], [-5.029, 3.56, -5.654], [-1.263, 0.889, -5.664], [-0.002, 0.009, -5.657], [-5.03, 0.002, -5.652], [-6.29, 4.446, -5.651], [-0.006, 3.569, -5.65], [-6.293, 0.89, -5.649], [-1.26, 5.342, -4.405], [-3.775, 5.337, -4.404], [-0.002, 6.234, -4.406], [-3.773, 1.781, -4.402], [-5.032, 2.667, -4.399], [-1.256, 1.78, -4.403], [-2.519, 6.226, -4.406], [-5.03, 6.232, -4.399], [-6.293, 5.342, -4.398], [-2.515, 2.665, -4.405], [-6.297, 1.785, -4.398], [-0.003, 2.677, -4.399], [0.0, 0.0, -3.147], [-1.259, 4.451, -3.147], [0.0, 3.561, -3.147], [-1.259, 0.89, -3.147], [-5.036, 0.0, -3.147], [-6.294, 4.451, -3.147], [-5.036, 3.561, -3.147], [-6.294, 0.89, -3.147], [-2.518, 0.0, -3.147], [-3.777, 4.451, -3.147], [-2.518, 3.561, -3.147], [-3.777, 0.89, -3.147], [-6.294, 1.78, -1.888], [0.0, 6.231, -1.888], [-6.294, 5.341, -1.888], [0.0, 2.67, -1.888], [-3.777, 1.78, -1.888], [-5.036, 6.231, -1.888], [-3.777, 5.341, -1.888], [-5.036, 2.67, -1.888], [-1.259, 1.78, -1.888], [-2.518, 6.231, -1.888], [-1.259, 5.341, -1.888], [-2.518, 2.67, -1.888], [-5.036, 3.561, -0.629], [-6.294, 0.89, -0.629], [-5.036, 0.0, -0.629], [-6.294, 4.451, -0.629], [-2.518, 3.561, -0.629], [-3.777, 0.89, -0.629], [-2.518, 0.0, -0.629], [-3.777, 4.451, -0.629], [0.0, 3.561, -0.629], [-1.259, 0.89, -0.629], [0.0, 0.0, -0.629], [-1.259, 4.451, -0.629], [-3.777, 5.341, 0.629], [-5.036, 2.67, 0.629], [-3.777, 1.78, 0.629], [-5.036, 6.231, 0.629], [-1.259, 5.341, 0.629], [-2.518, 2.67, 0.629], [-1.259, 1.78, 0.629], [-2.518, 6.231, 0.629], [-6.294, 5.341, 0.629], [-7.553, 2.67, 0.629], [-6.294, 1.78, 0.629], [-7.553, 6.231, 0.629], [-2.518, 0.0, 1.888], [-3.777, 4.451, 1.888], [-2.518, 3.561, 1.888], [-3.777, 0.89, 1.888], [0.0, 0.0, 1.888], [-1.259, 4.451, 1.888], [0.0, 3.561, 1.888], [-1.259, 0.89, 1.888], [-5.036, 0.0, 1.888], [-6.294, 4.451, 1.888], [-5.036, 3.561, 1.888], [-6.294, 0.89, 1.888], [-1.259, 1.78, 3.147], [-2.518, 6.231, 3.147], [-1.259, 5.341, 3.147], [-2.518, 2.67, 3.147], [-6.294, 1.78, 3.147], [-7.553, 6.231, 3.147], [-6.294, 5.341, 3.147], [-7.553, 2.67, 3.147], [-3.777, 1.78, 3.147], [-5.036, 6.231, 3.147], [-3.777, 5.341, 3.147], [-5.036, 2.67, 3.147], [-2.518, -0.0, 4.395], [-1.255, 0.891, 4.4], [-2.512, 3.564, 4.397], [-1.252, 4.454, 4.403], [-3.78, 4.448, 4.394], [-7.55, -0.002, 4.41], [-3.777, 0.893, 4.4], [-5.036, 0.001, 4.41], [-5.042, 3.56, 4.411], [-6.295, 0.89, 4.412], [0.003, 3.56, 4.407], [-6.294, 4.455, 4.416], [-1.26, 1.78, 5.647], [-2.516, 2.668, 5.642], [-2.523, 6.23, 5.646], [-3.782, 5.336, 5.645], [-1.26, 5.348, 5.659], [-3.777, 1.786, 5.658], [-5.035, 6.239, 5.671], [-7.55, 6.233, 5.683], [-0.0, 2.671, 5.672], [-5.042, 2.669, 5.679], [-6.298, 1.784, 5.685], [-6.29, 5.35, 5.686], [-2.524, 3.546, 6.893], [-3.767, 4.433, 6.889], [-1.265, 0.872, 6.89], [-2.511, 7.105, 6.9], [-1.26, 4.458, 6.913], [-3.78, 0.893, 6.911], [-5.023, 0.017, 6.941], [-0.02, 3.58, 6.942], [-7.546, 7.104, 6.958], [-5.047, 3.554, 6.949], [-6.291, 4.463, 6.972], [-6.306, 0.894, 6.971], [-3.722, 5.319, 8.11], [-1.316, 1.758, 8.115], [-2.482, 6.21, 8.15], [-2.553, 2.658, 8.147], [-4.938, 6.26, 8.177], [-0.095, 2.696, 8.184], [-1.244, 5.312, 8.208], [-3.795, 1.758, 8.194], [-7.523, 6.222, 8.26], [-5.063, 2.671, 8.253], [-6.193, 5.38, 8.267], [-6.387, 1.817, 8.266], [-1.357, 0.865, 9.292], [-3.682, 4.433, 9.293], [-2.477, 7.106, 9.336], [-2.559, 3.549, 9.336], [-3.709, 0.805, 9.367], [-1.318, 4.359, 9.4], [-0.073, 0.1, 9.408], [-4.96, 3.676, 9.395], [-4.708, 6.975, 9.429], [-0.326, 3.396, 9.452], [-5.95, 4.648, 9.502], [-6.644, 1.078, 9.502], [-4.693, 5.543, 11.243], [-0.427, 1.91, 11.254], [-1.603, 4.597, 12.504], [-3.43, 2.691, 12.557], [-5.373, 1.086, 12.596], [-7.248, 6.238, 12.625], [-2.51, 0.093, 13.492], [-6.285, 3.662, 13.632], [-3.472, 4.537, 14.371], [-1.527, 2.796, 14.371], [-5.307, 6.361, 14.396], [-7.264, 0.965, 14.416], [-4.363, 1.875, 15.391], [-0.649, 5.452, 15.402], [-7.224, 2.769, 16.361], [-3.441, 6.33, 16.339], [-5.342, 4.562, 16.353], [-1.582, 1.007, 16.343], [-2.513, 3.669, 17.312], [-6.282, 0.108, 17.313], [-7.228, 4.564, 18.271], [-3.443, 1.006, 18.293], [-5.335, 2.781, 18.28], [-1.58, 6.329, 18.292], [-4.364, 5.462, 19.239], [-0.652, 1.886, 19.228]]}, "structure_relaxed_in_r2scan": {"lattice_angstrom": [[0.0, 7.121, 0.0], [-7.553, 0.0, 0.0], [3.78, -0.541, 35.943]], "species": ["Rh", "Rh", "Rh", "Rh", "Y", "Y", "Rh", "Rh", "Rh", "Rh", "Y", "Y", "N", "N", "N", "N", "N", "N", "N", "N", "N", "N", "N", "N", "C", "C", "C", "C", "C", "C", "C", "C", "C", "C", "C", "C", "C", "C", "C", "C", "C", "C", "C", "C", "C", "C", "C", "C", "C", "C", "C", "C", "C", "C", "C", "C", "C", "C", "C", "C", "C", "C", "C", "C", "C", "C", "C", "C", "C", "C", "C", "C", "C", "C", "C", "C", "C", "C", "C", "C", "C", "C", "C", "C", "C", "C", "C", "C", "C", "C", "C", "C", "C", "C", "C", "C", "C", "C", "C", "C", "C", "C", "C", "C", "C", "C", "C", "C", "C", "C", "C", "C", "C", "C", "C", "C", "C", "C", "C", "C", "C", "C", "C", "C", "C", "C", "C", "C", "C", "C", "C", "C", "C", "C", "C", "C", "C", "C", "C", "C", "C", "C", "C", "C", "C", "C", "C", "C", "C", "C", "C", "C", "C", "C", "C", "C", "C", "C", "C", "C", "C", "C", "C", "C", "C", "C", "C", "C", "C", "C", "C", "C", "C", "C", "C", "C", "C", "C", "C", "C", "C", "C", "C", "C", "C", "C", "C", "C", "C", "C", "C", "C", "C", "C", "C", "C", "C", "C", "C", "C", "C", "C", "C", "C", "N", "N", "N", "N", "N", "N", "N", "N", "N", "N", "N", "N", "Y", "Y", "Rh", "Rh", "Rh", "Rh", "Y", "Y", "Rh", "Rh", "Rh", "Rh", "Y", "Y", "Rh", "Rh", "Rh", "Rh", "Y", "Y", "Rh", "Rh", "Rh", "Rh", "Y", "Y"], "cartesian_positions_angstrom": [[-3.518, 7.016, -15.737], [-1.516, 1.525, -15.724], [-7.275, 3.448, -15.709], [-5.285, 5.089, -15.709], [-2.508, 4.26, -14.896], [-6.287, 0.718, -14.786], [-3.436, 1.744, -13.92], [-1.662, 6.799, -13.888], [-7.167, 5.311, -13.88], [-5.444, 3.281, -13.822], [-4.23, 5.997, -12.472], [-0.903, 2.382, -12.466], [-2.898, 6.886, -10.805], [-2.139, 3.328, -10.807], [-4.109, 4.613, -10.702], [-0.93, 1.04, -10.683], [-3.855, 0.795, -10.677], [-1.171, 4.357, -10.677], [-5.108, 3.645, -10.647], [-7.482, 0.076, -10.638], [-6.335, 4.454, -10.588], [-6.256, 0.895, -10.594], [-7.466, 3.586, -10.556], [-5.124, 0.028, -10.555], [-2.621, 6.18, -9.545], [-2.412, 2.62, -9.545], [-3.743, 1.774, -9.522], [-1.29, 5.332, -9.52], [-5.014, 2.695, -9.465], [-0.02, 6.253, -9.462], [-3.879, 5.313, -9.443], [-1.154, 1.752, -9.434], [-6.258, 1.791, -9.404], [-6.33, 5.348, -9.401], [-5.087, 6.255, -9.362], [-7.5, 2.696, -9.363], [-2.508, 3.547, -8.241], [-2.528, 7.108, -8.242], [-3.768, 0.903, -8.206], [-3.791, 4.429, -8.199], [-1.267, 4.462, -8.205], [-1.243, 0.866, -8.194], [-5.03, 3.551, -8.172], [-7.556, 7.108, -8.17], [-6.3, 4.462, -8.145], [-5.047, 0.018, -8.144], [-7.541, 3.576, -8.142], [-6.29, 0.902, -8.147], [-2.513, 2.667, -6.95], [-3.77, 1.783, -6.936], [-2.522, 6.228, -6.952], [-1.266, 5.342, -6.935], [-3.775, 5.335, -6.932], [-1.261, 1.772, -6.93], [-5.036, 2.666, -6.919], [-7.553, 6.225, -6.916], [-5.033, 6.234, -6.903], [-6.29, 5.344, -6.9], [-0.004, 2.673, -6.901], [-6.298, 1.784, -6.901], [-3.772, 4.45, -5.67], [-2.516, 3.559, -5.678], [-2.52, -0.002, -5.679], [-3.774, 0.889, -5.672], [-1.262, 4.45, -5.671], [-5.03, 3.56, -5.662], [-1.263, 0.888, -5.667], [-0.005, -0.003, -5.661], [-5.033, 0.001, -5.656], [-6.292, 4.448, -5.654], [-0.004, 3.561, -5.654], [-6.298, 0.888, -5.654], [-1.262, 5.34, -4.41], [-3.775, 5.34, -4.407], [-0.002, 6.229, -4.404], [-3.774, 1.779, -4.41], [-5.032, 2.67, -4.405], [-1.259, 1.779, -4.407], [-2.518, 6.23, -4.411], [-5.034, 6.232, -4.402], [-6.294, 5.34, -4.402], [-2.517, 2.668, -4.411], [-6.293, 1.78, -4.402], [-0.0, 2.67, -4.401], [0.0, 0.0, -3.147], [-1.259, 4.451, -3.147], [0.0, 3.561, -3.147], [-1.259, 0.89, -3.147], [-5.036, 0.0, -3.147], [-6.294, 4.451, -3.147], [-5.036, 3.561, -3.147], [-6.294, 0.89, -3.147], [-2.518, 0.0, -3.147], [-3.777, 4.451, -3.147], [-2.518, 3.561, -3.147], [-3.777, 0.89, -3.147], [-6.294, 1.78, -1.888], [0.0, 6.231, -1.888], [-6.294, 5.341, -1.888], [0.0, 2.67, -1.888], [-3.777, 1.78, -1.888], [-5.036, 6.231, -1.888], [-3.777, 5.341, -1.888], [-5.036, 2.67, -1.888], [-1.259, 1.78, -1.888], [-2.518, 6.231, -1.888], [-1.259, 5.341, -1.888], [-2.518, 2.67, -1.888], [-5.036, 3.561, -0.629], [-6.294, 0.89, -0.629], [-5.036, 0.0, -0.629], [-6.294, 4.451, -0.629], [-2.518, 3.561, -0.629], [-3.777, 0.89, -0.629], [-2.518, 0.0, -0.629], [-3.777, 4.451, -0.629], [0.0, 3.561, -0.629], [-1.259, 0.89, -0.629], [0.0, 0.0, -0.629], [-1.259, 4.451, -0.629], [-3.777, 5.341, 0.629], [-5.036, 2.67, 0.629], [-3.777, 1.78, 0.629], [-5.036, 6.231, 0.629], [-1.259, 5.341, 0.629], [-2.518, 2.67, 0.629], [-1.259, 1.78, 0.629], [-2.518, 6.231, 0.629], [-6.294, 5.341, 0.629], [-7.553, 2.67, 0.629], [-6.294, 1.78, 0.629], [-7.553, 6.231, 0.629], [-2.518, 0.0, 1.888], [-3.777, 4.451, 1.888], [-2.518, 3.561, 1.888], [-3.777, 0.89, 1.888], [0.0, 0.0, 1.888], [-1.259, 4.451, 1.888], [0.0, 3.561, 1.888], [-1.259, 0.89, 1.888], [-5.036, 0.0, 1.888], [-6.294, 4.451, 1.888], [-5.036, 3.561, 1.888], [-6.294, 0.89, 1.888], [-1.259, 1.78, 3.147], [-2.518, 6.231, 3.147], [-1.259, 5.341, 3.147], [-2.518, 2.67, 3.147], [-6.294, 1.78, 3.147], [-7.553, 6.231, 3.147], [-6.294, 5.341, 3.147], [-7.553, 2.67, 3.147], [-3.777, 1.78, 3.147], [-5.036, 6.231, 3.147], [-3.777, 5.341, 3.147], [-5.036, 2.67, 3.147], [-2.52, 0.001, 4.397], [-1.255, 0.888, 4.398], [-2.515, 3.562, 4.397], [-1.255, 4.452, 4.404], [-3.778, 4.45, 4.399], [-7.55, -0.001, 4.411], [-3.78, 0.89, 4.402], [-5.039, 0.001, 4.409], [-5.038, 3.561, 4.41], [-6.296, 0.89, 4.416], [0.004, 3.563, 4.408], [-6.292, 4.451, 4.417], [-1.255, 1.777, 5.644], [-2.515, 2.664, 5.64], [-2.521, 6.225, 5.643], [-3.781, 5.338, 5.645], [-1.258, 5.346, 5.66], [-3.779, 1.784, 5.656], [-5.038, 6.238, 5.67], [-7.547, 6.229, 5.678], [0.004, 2.676, 5.67], [-5.042, 2.67, 5.676], [-6.297, 1.782, 5.69], [-6.291, 5.345, 5.689], [-2.522, 3.546, 6.884], [-3.764, 4.431, 6.882], [-1.272, 0.871, 6.884], [-2.514, 7.106, 6.888], [-1.255, 4.46, 6.912], [-3.779, 0.902, 6.91], [-5.018, 0.022, 6.934], [-0.016, 3.582, 6.938], [-7.544, 7.109, 6.949], [-5.045, 3.549, 6.948], [-6.286, 4.463, 6.98], [-6.303, 0.902, 6.981], [-3.724, 5.314, 8.102], [-1.312, 1.755, 8.103], [-2.48, 6.218, 8.146], [-2.555, 2.662, 8.141], [-4.932, 6.258, 8.175], [-0.103, 2.697, 8.181], [-1.235, 5.315, 8.206], [-3.798, 1.757, 8.202], [-7.517, 6.236, 8.263], [-5.068, 2.678, 8.262], [-6.188, 5.389, 8.285], [-6.399, 1.83, 8.284], [-1.348, 0.862, 9.298], [-3.689, 4.427, 9.298], [-2.479, 7.115, 9.335], [-2.561, 3.555, 9.328], [-3.706, 0.812, 9.377], [-1.335, 4.366, 9.389], [-0.078, 0.095, 9.416], [-4.946, 3.653, 9.418], [-4.706, 6.969, 9.424], [-0.337, 3.396, 9.441], [-5.914, 4.682, 9.548], [-6.676, 1.125, 9.545], [-4.678, 5.625, 11.208], [-0.455, 2.012, 11.213], [-1.665, 4.718, 12.561], [-3.387, 2.686, 12.618], [-5.437, 1.2, 12.627], [-7.21, 6.254, 12.66], [-2.506, 0.159, 13.526], [-6.28, 3.738, 13.636], [-3.495, 4.548, 14.448], [-1.505, 2.908, 14.447], [-5.289, 6.471, 14.462], [-7.291, 0.98, 14.477], [-4.38, 1.936, 15.436], [-0.643, 5.513, 15.45], [-7.207, 2.838, 16.355], [-3.425, 6.399, 16.338], [-5.359, 4.616, 16.347], [-1.6, 1.066, 16.345], [-2.516, 3.727, 17.341], [-6.283, 0.166, 17.341], [-7.206, 4.616, 18.328], [-3.424, 1.055, 18.344], [-5.358, 2.838, 18.334], [-1.599, 6.388, 18.335], [-4.379, 5.518, 19.246], [-0.642, 1.941, 19.232]]}}, {"contact_face": "(110)", "contact_strains_percent": [-5.0, -5.0], "area_angstrom2": 35.9, "formula": "C112N16Rh16Y10", "electron_barrier_eV": 2.71, "hole_barrier_eV": 2.58, "interface_energy_J_per_m2": 5.54, "rough_electron_barriers_at_the_semiconductors_upper_and_lower_faces_from_the_field_in_its_middle_eV": [2.59, 2.83], "k_mesh": [6, 4, 1], "largest_force_eV_per_angstrom": 0.329, "relaxation_settled": true, "thickest_mixed_layer_angstrom": 0.0, "contact_atoms": 26, "contact_atoms_over_3.6_angstrom_from_the_semiconductors": 20, "structure_from_the_learned_potential": {"lattice_angstrom": [[5.035, 0.0, 0.0], [0.0, 7.121, 0.0], [-2.341, 2.926, 33.872]], "species": ["Y", "Y", "Rh", "Rh", "Rh", "Rh", "Y", "Y", "N", "N", "N", "N", "N", "N", "N", "N", "C", "C", "C", "C", "C", "C", "C", "C", "C", "C", "C", "C", "C", "C", "C", "C", "C", "C", "C", "C", "C", "C", "C", "C", "C", "C", "C", "C", "C", "C", "C", "C", "C", "C", "C", "C", "C", "C", "C", "C", "C", "C", "C", "C", "C", "C", "C", "C", "C", "C", "C", "C", "C", "C", "C", "C", "C", "C", "C", "C", "C", "C", "C", "C", "C", "C", "C", "C", "C", "C", "C", "C", "C", "C", "C", "C", "C", "C", "C", "C", "C", "C", "C", "C", "C", "C", "C", "C", "C", "C", "C", "C", "C", "C", "C", "C", "C", "C", "C", "C", "C", "C", "C", "C", "C", "C", "C", "C", "C", "C", "C", "C", "N", "N", "N", "N", "N", "N", "N", "N", "Rh", "Y", "Rh", "Y", "Rh", "Rh", "Rh", "Rh", "Y", "Y", "Rh", "Rh", "Rh", "Rh", "Y", "Y", "Rh", "Rh"], "cartesian_positions_angstrom": [[3.494, 5.296, -15.6], [0.977, 3.305, -15.607], [2.237, 0.732, -14.914], [4.755, 0.742, -14.907], [0.993, 5.598, -14.045], [3.472, 2.993, -14.07], [0.927, 2.202, -12.579], [3.532, 6.358, -12.529], [4.036, 0.962, -10.691], [3.53, 4.579, -10.696], [0.224, 3.446, -10.654], [2.652, 3.585, -10.67], [4.817, 7.04, -10.664], [1.088, 4.441, -10.637], [2.287, 7.049, -10.641], [1.49, 0.943, -10.645], [3.862, 1.783, -9.47], [2.599, 2.696, -9.456], [4.954, 6.226, -9.449], [1.173, 5.31, -9.44], [0.087, 2.663, -9.429], [3.685, 5.336, -9.443], [1.354, 1.762, -9.427], [2.422, 6.239, -9.428], [3.779, 0.89, -8.195], [5.021, -0.004, -8.188], [2.53, 3.558, -8.18], [3.763, 4.452, -8.181], [1.246, 4.446, -8.171], [0.011, 3.553, -8.175], [1.274, 0.884, -8.173], [2.503, 7.111, -8.169], [3.783, 1.778, -6.926], [-0.003, 6.233, -6.922], [2.52, 2.662, -6.924], [1.254, 5.339, -6.918], [5.038, 2.67, -6.912], [3.775, 5.342, -6.918], [2.515, 6.226, -6.913], [1.258, 1.777, -6.921], [5.038, 7.121, -5.665], [2.521, 3.55, -5.665], [5.034, 3.564, -5.661], [2.515, -0.006, -5.66], [3.774, 0.886, -5.668], [3.773, 4.449, -5.664], [1.265, 4.448, -5.661], [1.26, 0.893, -5.664], [-0.002, 2.67, -4.408], [3.774, 1.781, -4.41], [1.26, 5.342, -4.405], [5.033, 6.231, -4.407], [2.514, 2.669, -4.402], [3.778, 5.336, -4.405], [2.522, 6.229, -4.403], [1.256, 1.779, -4.405], [0.0, 0.0, -3.147], [3.777, 4.451, -3.147], [0.0, 3.561, -3.147], [3.777, 0.89, -3.147], [2.518, 0.0, -3.147], [1.259, 4.451, -3.147], [2.518, 3.561, -3.147], [1.259, 0.89, -3.147], [1.259, 1.78, -1.888], [0.0, 6.231, -1.888], [1.259, 5.341, -1.888], [0.0, 2.67, -1.888], [3.777, 1.78, -1.888], [2.518, 6.231, -1.888], [3.777, 5.341, -1.888], [2.518, 2.67, -1.888], [2.518, 3.561, -0.629], [1.259, 0.89, -0.629], [2.518, 0.0, -0.629], [1.259, 4.451, -0.629], [0.0, 3.561, -0.629], [3.777, 0.89, -0.629], [0.0, 0.0, -0.629], [3.777, 4.451, -0.629], [3.777, 5.341, 0.629], [2.518, 2.67, 0.629], [3.777, 1.78, 0.629], [2.518, 6.231, 0.629], [1.259, 5.341, 0.629], [0.0, 2.67, 0.629], [1.259, 1.78, 0.629], [0.0, 6.231, 0.629], [0.0, 0.0, 1.888], [3.777, 4.451, 1.888], [0.0, 3.561, 1.888], [3.777, 0.89, 1.888], [2.518, 0.0, 1.888], [1.259, 4.451, 1.888], [2.518, 3.561, 1.888], [1.259, 0.89, 1.888], [1.259, 1.78, 3.147], [0.0, 6.231, 3.147], [1.259, 5.341, 3.147], [0.0, 2.67, 3.147], [3.777, 1.78, 3.147], [2.518, 6.231, 3.147], [3.777, 5.341, 3.147], [2.518, 2.67, 3.147], [3.773, 4.451, 4.395], [0.004, 0.003, 4.398], [3.778, 0.89, 4.403], [5.039, 3.562, 4.402], [2.521, 0.004, 4.413], [1.268, 4.449, 4.41], [2.52, 3.555, 4.415], [1.264, 0.887, 4.412], [3.796, 5.346, 5.632], [5.021, 6.232, 5.638], [0.016, 2.662, 5.653], [3.761, 1.776, 5.661], [1.27, 5.338, 5.677], [2.509, 6.236, 5.682], [2.531, 2.668, 5.696], [1.249, 1.773, 5.692], [3.877, 4.475, 6.859], [4.944, 7.104, 6.878], [0.083, 3.529, 6.903], [1.352, 4.447, 6.938], [3.696, 0.926, 6.936], [2.628, 3.6, 6.954], [1.153, 0.845, 6.961], [2.437, 7.128, 6.973], [4.038, 5.26, 8.046], [4.817, 6.278, 8.078], [5.031, 2.582, 8.095], [3.735, 1.921, 8.131], [1.483, 5.226, 8.164], [2.29, 6.247, 8.199], [0.921, 1.523, 8.213], [2.804, 2.96, 8.241], [4.984, 0.242, 9.818], [1.394, 2.627, 10.089], [2.509, 7.084, 10.18], [3.773, 4.62, 10.204], [1.081, 5.581, 11.603], [3.768, 1.698, 11.616], [2.446, 3.682, 12.76], [4.965, 3.633, 12.869], [1.18, 1.032, 12.949], [3.676, 6.29, 12.992], [3.649, 1.905, 14.35], [1.178, 5.412, 14.342], [4.936, 0.098, 15.732], [2.417, 0.091, 15.774], [3.679, 4.536, 15.645], [1.152, 2.766, 15.626], [1.153, 5.246, 17.135], [3.672, 2.063, 17.149]]}, "structure_relaxed_in_r2scan": {"lattice_angstrom": [[5.035, 0.0, 0.0], [0.0, 7.121, 0.0], [-2.537, 2.875, 34.079]], "species": ["Y", "Y", "Rh", "Rh", "Rh", "Rh", "Y", "Y", "N", "N", "N", "N", "N", "N", "N", "N", "C", "C", "C", "C", "C", "C", "C", "C", "C", "C", "C", "C", "C", "C", "C", "C", "C", "C", "C", "C", "C", "C", "C", "C", "C", "C", "C", "C", "C", "C", "C", "C", "C", "C", "C", "C", "C", "C", "C", "C", "C", "C", "C", "C", "C", "C", "C", "C", "C", "C", "C", "C", "C", "C", "C", "C", "C", "C", "C", "C", "C", "C", "C", "C", "C", "C", "C", "C", "C", "C", "C", "C", "C", "C", "C", "C", "C", "C", "C", "C", "C", "C", "C", "C", "C", "C", "C", "C", "C", "C", "C", "C", "C", "C", "C", "C", "C", "C", "C", "C", "C", "C", "C", "C", "C", "C", "C", "C", "C", "C", "C", "C", "N", "N", "N", "N", "N", "N", "N", "N", "Rh", "Y", "Rh", "Y", "Rh", "Rh", "Rh", "Rh", "Y", "Y", "Rh", "Rh", "Rh", "Rh", "Y", "Y", "Rh", "Rh"], "cartesian_positions_angstrom": [[3.684, 5.342, -15.695], [1.179, 3.352, -15.711], [2.437, 0.78, -15.012], [4.957, 0.782, -15.09], [1.138, 5.62, -14.202], [3.738, 3.065, -14.221], [1.292, 2.607, -12.548], [3.613, 6.175, -12.521], [3.952, 0.896, -10.679], [3.487, 4.687, -10.729], [0.289, 3.333, -10.696], [2.547, 3.669, -10.646], [4.826, 7.038, -10.674], [1.212, 4.369, -10.642], [2.349, 7.115, -10.634], [1.496, 0.976, -10.661], [3.853, 1.775, -9.467], [2.596, 2.701, -9.441], [4.955, 6.218, -9.457], [1.185, 5.32, -9.458], [0.102, 2.628, -9.466], [3.672, 5.366, -9.463], [1.354, 1.761, -9.412], [2.432, 6.261, -9.412], [3.782, 0.891, -8.186], [5.03, -0.004, -8.189], [2.534, 3.566, -8.177], [3.767, 4.454, -8.199], [1.245, 4.454, -8.182], [0.012, 3.553, -8.208], [1.281, 0.884, -8.165], [2.5, 7.12, -8.158], [3.782, 1.778, -6.923], [0.001, 6.23, -6.927], [2.522, 2.667, -6.924], [1.259, 5.339, -6.918], [5.036, 2.671, -6.934], [3.781, 5.337, -6.925], [2.522, 6.224, -6.914], [1.259, 1.782, -6.92], [5.04, 7.12, -5.666], [2.52, 3.555, -5.666], [5.037, 3.557, -5.672], [2.52, -0.006, -5.658], [3.779, 0.885, -5.665], [3.779, 4.444, -5.666], [1.261, 4.445, -5.664], [1.262, 0.89, -5.664], [0.004, 2.672, -4.408], [3.783, 1.779, -4.408], [1.259, 5.339, -4.407], [5.036, 6.23, -4.406], [2.523, 2.668, -4.404], [3.779, 5.339, -4.408], [2.519, 6.227, -4.401], [1.262, 1.779, -4.406], [0.0, 0.0, -3.147], [3.777, 4.451, -3.147], [0.0, 3.561, -3.147], [3.777, 0.89, -3.147], [2.518, 0.0, -3.147], [1.259, 4.451, -3.147], [2.518, 3.561, -3.147], [1.259, 0.89, -3.147], [1.259, 1.78, -1.888], [0.0, 6.231, -1.888], [1.259, 5.341, -1.888], [0.0, 2.67, -1.888], [3.777, 1.78, -1.888], [2.518, 6.231, -1.888], [3.777, 5.341, -1.888], [2.518, 2.67, -1.888], [2.518, 3.561, -0.629], [1.259, 0.89, -0.629], [2.518, 0.0, -0.629], [1.259, 4.451, -0.629], [0.0, 3.561, -0.629], [3.777, 0.89, -0.629], [0.0, 0.0, -0.629], [3.777, 4.451, -0.629], [3.777, 5.341, 0.629], [2.518, 2.67, 0.629], [3.777, 1.78, 0.629], [2.518, 6.231, 0.629], [1.259, 5.341, 0.629], [0.0, 2.67, 0.629], [1.259, 1.78, 0.629], [0.0, 6.231, 0.629], [0.0, 0.0, 1.888], [3.777, 4.451, 1.888], [0.0, 3.561, 1.888], [3.777, 0.89, 1.888], [2.518, 0.0, 1.888], [1.259, 4.451, 1.888], [2.518, 3.561, 1.888], [1.259, 0.89, 1.888], [1.259, 1.78, 3.147], [0.0, 6.231, 3.147], [1.259, 5.341, 3.147], [0.0, 2.67, 3.147], [3.777, 1.78, 3.147], [2.518, 6.231, 3.147], [3.777, 5.341, 3.147], [2.518, 2.67, 3.147], [3.772, 4.448, 4.395], [0.003, 0.008, 4.397], [3.775, 0.894, 4.408], [5.033, 3.555, 4.404], [2.518, 0.004, 4.41], [1.258, 4.445, 4.403], [2.515, 3.557, 4.415], [1.264, 0.894, 4.416], [3.801, 5.348, 5.628], [5.022, 6.233, 5.636], [0.018, 2.662, 5.664], [3.759, 1.779, 5.672], [1.27, 5.34, 5.66], [2.515, 6.235, 5.675], [2.53, 2.676, 5.7], [1.254, 1.775, 5.694], [3.872, 4.48, 6.863], [4.947, 7.101, 6.889], [0.072, 3.535, 6.912], [1.342, 4.454, 6.932], [3.696, 0.923, 6.949], [2.622, 3.612, 6.961], [1.155, 0.845, 6.961], [2.438, 7.116, 6.972], [4.006, 5.285, 8.053], [4.856, 6.259, 8.093], [5.036, 2.583, 8.105], [3.733, 1.92, 8.137], [1.453, 5.257, 8.162], [2.314, 6.232, 8.201], [0.928, 1.529, 8.209], [2.817, 2.972, 8.252], [4.946, 0.235, 9.913], [1.431, 2.543, 10.119], [2.515, 7.1, 10.352], [3.783, 4.642, 10.236], [1.06, 5.556, 11.68], [3.797, 1.715, 11.73], [2.433, 3.671, 12.846], [4.958, 3.636, 12.973], [1.174, 1.017, 13.016], [3.666, 6.284, 13.073], [3.646, 1.91, 14.414], [1.173, 5.399, 14.411], [4.934, 0.092, 15.8], [2.411, 0.095, 15.868], [3.672, 4.546, 15.737], [1.149, 2.745, 15.714], [1.142, 5.23, 17.181], [3.684, 2.071, 17.184]]}}, {"contact_face": "(100)", "contact_strains_percent": [0.7, -5.0], "area_angstrom2": 53.8, "formula": "C168N24Rh28Y16", "electron_barrier_eV": 2.76, "hole_barrier_eV": 2.53, "interface_energy_J_per_m2": 6.27, "rough_electron_barriers_at_the_semiconductors_upper_and_lower_faces_from_the_field_in_its_middle_eV": [2.69, 2.83], "k_mesh": [6, 4, 1], "largest_force_eV_per_angstrom": 0.196, "relaxation_settled": false, "thickest_mixed_layer_angstrom": 0.0, "contact_atoms": 44, "contact_atoms_over_3.6_angstrom_from_the_semiconductors": 40, "structure_from_the_learned_potential": {"lattice_angstrom": [[5.035, 0.0, 0.0], [0.0, 10.682, 0.0], [1.393, 1.664, 36.606]], "species": ["Rh", "Rh", "Rh", "Rh", "Y", "Y", "Rh", "Rh", "Rh", "Rh", "Y", "Y", "N", "N", "N", "N", "N", "N", "N", "N", "N", "N", "N", "N", "C", "C", "C", "C", "C", "C", "C", "C", "C", "C", "C", "C", "C", "C", "C", "C", "C", "C", "C", "C", "C", "C", "C", "C", "C", "C", "C", "C", "C", "C", "C", "C", "C", "C", "C", "C", "C", "C", "C", "C", "C", "C", "C", "C", "C", "C", "C", "C", "C", "C", "C", "C", "C", "C", "C", "C", "C", "C", "C", "C", "C", "C", "C", "C", "C", "C", "C", "C", "C", "C", "C", "C", "C", "C", "C", "C", "C", "C", "C", "C", "C", "C", "C", "C", "C", "C", "C", "C", "C", "C", "C", "C", "C", "C", "C", "C", "C", "C", "C", "C", "C", "C", "C", "C", "C", "C", "C", "C", "C", "C", "C", "C", "C", "C", "C", "C", "C", "C", "C", "C", "C", "C", "C", "C", "C", "C", "C", "C", "C", "C", "C", "C", "C", "C", "C", "C", "C", "C", "C", "C", "C", "C", "C", "C", "C", "C", "C", "C", "C", "C", "C", "C", "C", "C", "C", "C", "C", "C", "C", "C", "C", "C", "C", "C", "C", "C", "C", "C", "N", "N", "N", "N", "N", "N", "N", "N", "N", "N", "N", "N", "Y", "Y", "Rh", "Rh", "Rh", "Rh", "Y", "Y", "Rh", "Rh", "Rh", "Rh", "Y", "Y", "Rh", "Rh", "Rh", "Rh", "Y", "Y", "Rh", "Rh", "Rh", "Rh", "Y", "Y", "Rh", "Rh", "Rh", "Rh", "Y", "Y"], "cartesian_positions_angstrom": [[4.497, 10.238, -13.158], [4.337, 4.92, -13.146], [1.831, 4.898, -13.122], [1.992, 10.217, -13.102], [3.143, 2.234, -12.319], [3.145, 7.569, -12.248], [0.73, 0.949, -11.349], [0.506, 3.507, -11.344], [0.698, 8.87, -11.31], [0.539, 6.266, -11.315], [3.462, 10.334, -10.092], [2.813, 4.807, -10.084], [4.889, 3.572, -8.156], [1.401, 0.898, -8.156], [2.332, 3.519, -8.141], [3.962, 0.935, -8.156], [1.247, 8.022, -8.128], [4.819, 10.636, -8.126], [0.025, 7.12, -8.139], [2.543, 7.105, -8.136], [3.754, 8.021, -8.122], [1.467, 4.491, -8.118], [4.04, 4.549, -8.12], [2.248, 10.6, -8.124], [2.508, 2.663, -6.959], [3.799, 1.779, -6.965], [5.031, 2.694, -6.961], [1.263, 1.762, -6.951], [4.978, 9.791, -6.927], [1.321, 5.346, -6.923], [1.212, 8.883, -6.916], [2.562, 6.245, -6.922], [0.05, 6.265, -6.921], [3.736, 8.895, -6.922], [3.855, 5.36, -6.909], [2.446, 9.78, -6.92], [2.535, 3.548, -5.68], [3.764, 0.892, -5.684], [5.018, 10.675, -5.673], [0.01, 3.556, -5.677], [1.25, 0.886, -5.678], [3.795, 4.456, -5.668], [1.281, 4.449, -5.668], [2.5, -0.017, -5.668], [3.766, 8.016, -5.665], [2.526, 7.113, -5.662], [0.011, 7.126, -5.652], [1.255, 8.013, -5.66], [2.524, 2.667, -4.409], [3.775, 1.774, -4.416], [1.256, 1.778, -4.414], [5.038, 2.67, -4.409], [5.03, 9.794, -4.406], [2.517, 9.789, -4.396], [1.267, 5.335, -4.402], [3.778, 8.899, -4.403], [0.007, 6.23, -4.403], [3.784, 5.337, -4.401], [1.256, 8.903, -4.404], [2.522, 6.233, -4.4], [0.0, 7.121, -3.147], [3.777, 4.451, -3.147], [0.0, 0.0, -3.147], [3.777, 8.011, -3.147], [0.0, 3.561, -3.147], [3.777, 0.89, -3.147], [2.518, 7.121, -3.147], [1.259, 4.451, -3.147], [2.518, 0.0, -3.147], [1.259, 8.011, -3.147], [2.518, 3.561, -3.147], [1.259, 0.89, -3.147], [1.259, 8.902, -1.888], [0.0, 6.231, -1.888], [1.259, 1.78, -1.888], [0.0, 9.792, -1.888], [1.259, 5.341, -1.888], [0.0, 2.67, -1.888], [3.777, 8.902, -1.888], [2.518, 6.231, -1.888], [3.777, 1.78, -1.888], [2.518, 9.792, -1.888], [3.777, 5.341, -1.888], [2.518, 2.67, -1.888], [2.518, 0.0, -0.629], [1.259, 8.011, -0.629], [2.518, 3.561, -0.629], [1.259, 0.89, -0.629], [2.518, 7.121, -0.629], [1.259, 4.451, -0.629], [0.0, 0.0, -0.629], [3.777, 8.011, -0.629], [0.0, 3.561, -0.629], [3.777, 0.89, -0.629], [0.0, 7.121, -0.629], [3.777, 4.451, -0.629], [3.777, 1.78, 0.629], [2.518, 9.792, 0.629], [3.777, 5.341, 0.629], [2.518, 2.67, 0.629], [3.777, 8.902, 0.629], [2.518, 6.231, 0.629], [1.259, 1.78, 0.629], [0.0, 9.792, 0.629], [1.259, 5.341, 0.629], [0.0, 2.67, 0.629], [1.259, 8.902, 0.629], [0.0, 6.231, 0.629], [0.0, 3.561, 1.888], [3.777, 0.89, 1.888], [0.0, 7.121, 1.888], [3.777, 4.451, 1.888], [0.0, 0.0, 1.888], [3.777, 8.011, 1.888], [2.518, 3.561, 1.888], [1.259, 0.89, 1.888], [2.518, 7.121, 1.888], [1.259, 4.451, 1.888], [2.518, 0.0, 1.888], [1.259, 8.011, 1.888], [1.259, 5.341, 3.147], [0.0, 2.67, 3.147], [1.259, 8.902, 3.147], [0.0, 6.231, 3.147], [1.259, 1.78, 3.147], [0.0, 9.792, 3.147], [3.777, 5.341, 3.147], [2.518, 2.67, 3.147], [3.777, 8.902, 3.147], [2.518, 6.231, 3.147], [3.777, 1.78, 3.147], [2.518, 9.792, 3.147], [-0.004, 7.122, 4.401], [2.518, 0.006, 4.397], [2.515, 7.126, 4.399], [0.0, 0.004, 4.398], [3.775, 8.011, 4.4], [2.516, 3.566, 4.404], [-0.004, 3.56, 4.401], [1.256, 8.01, 4.399], [1.257, 0.889, 4.401], [3.776, 0.893, 4.398], [3.776, 4.453, 4.402], [1.255, 4.45, 4.402], [2.52, 9.793, 5.652], [-0.002, 9.796, 5.65], [3.78, 8.9, 5.652], [-0.002, 6.228, 5.661], [2.514, 6.229, 5.655], [1.258, 1.784, 5.651], [1.257, 8.903, 5.651], [-0.004, 2.668, 5.659], [2.511, 2.671, 5.656], [1.253, 5.336, 5.661], [3.769, 5.339, 5.662], [3.769, 1.785, 5.658], [3.787, 8.007, 6.905], [1.256, 0.889, 6.902], [1.262, 8.005, 6.903], [0.003, 10.687, 6.9], [3.771, 0.889, 6.91], [2.524, 10.685, 6.902], [1.246, 4.446, 6.92], [-0.002, 7.121, 6.914], [3.763, 4.45, 6.921], [2.516, 7.123, 6.91], [2.505, 3.56, 6.921], [5.018, 3.562, 6.918], [3.805, 8.913, 8.153], [2.546, 9.794, 8.155], [1.246, 1.781, 8.168], [1.286, 8.905, 8.155], [0.028, 9.801, 8.154], [3.748, 5.341, 8.181], [3.765, 1.78, 8.175], [2.511, 6.235, 8.177], [1.228, 5.338, 8.179], [5.0, 2.673, 8.183], [-0.006, 6.237, 8.175], [2.485, 2.673, 8.187], [1.291, 0.883, 9.413], [2.553, 10.663, 9.415], [2.576, 7.145, 9.415], [3.827, 8.043, 9.418], [1.307, 8.034, 9.421], [0.04, 10.662, 9.424], [3.82, 0.882, 9.429], [0.054, 7.133, 9.433], [4.923, 3.54, 9.463], [3.676, 4.472, 9.466], [1.15, 4.457, 9.459], [2.412, 3.564, 9.472], [1.387, 1.733, 10.595], [2.735, 6.339, 10.62], [0.169, 6.283, 10.637], [2.244, 2.707, 10.652], [3.821, 8.902, 10.636], [2.552, 9.809, 10.637], [1.3, 8.892, 10.636], [3.944, 1.708, 10.647], [1.012, 5.289, 10.652], [0.037, 9.807, 10.633], [4.793, 2.691, 10.679], [3.567, 5.342, 10.669], [2.522, 1.287, 12.576], [1.572, 6.463, 12.604], [4.66, 10.521, 13.854], [4.675, 2.611, 13.87], [4.425, 7.934, 13.877], [4.388, 5.166, 13.896], [2.018, 9.227, 14.782], [2.015, 3.872, 14.835], [3.344, 1.213, 15.653], [0.679, 6.551, 15.68], [3.18, 6.573, 15.694], [0.839, 1.209, 15.692], [4.536, 9.23, 16.704], [4.534, 3.888, 16.72], [1.981, 7.9, 17.637], [2.052, 2.552, 17.631], [1.983, 5.219, 17.639], [2.051, 10.557, 17.626], [4.501, 6.564, 18.558], [4.57, 1.215, 18.553], [3.281, 3.898, 19.574], [3.279, 9.229, 19.572], [0.761, 3.875, 19.58], [0.76, 9.241, 19.579], [1.989, 6.57, 20.585], [2.056, 1.216, 20.585], [4.518, 5.229, 21.51], [4.562, 10.563, 21.516], [4.555, 2.553, 21.518], [4.508, 7.903, 21.515], [2.02, 3.894, 22.421], [2.021, 9.235, 22.445]]}, "structure_relaxed_in_r2scan": {"lattice_angstrom": [[5.035, 0.0, 0.0], [0.0, 10.682, 0.0], [1.439, 1.557, 36.794]], "species": ["Rh", "Rh", "Rh", "Rh", "Y", "Y", "Rh", "Rh", "Rh", "Rh", "Y", "Y", "N", "N", "N", "N", "N", "N", "N", "N", "N", "N", "N", "N", "C", "C", "C", "C", "C", "C", "C", "C", "C", "C", "C", "C", "C", "C", "C", "C", "C", "C", "C", "C", "C", "C", "C", "C", "C", "C", "C", "C", "C", "C", "C", "C", "C", "C", "C", "C", "C", "C", "C", "C", "C", "C", "C", "C", "C", "C", "C", "C", "C", "C", "C", "C", "C", "C", "C", "C", "C", "C", "C", "C", "C", "C", "C", "C", "C", "C", "C", "C", "C", "C", "C", "C", "C", "C", "C", "C", "C", "C", "C", "C", "C", "C", "C", "C", "C", "C", "C", "C", "C", "C", "C", "C", "C", "C", "C", "C", "C", "C", "C", "C", "C", "C", "C", "C", "C", "C", "C", "C", "C", "C", "C", "C", "C", "C", "C", "C", "C", "C", "C", "C", "C", "C", "C", "C", "C", "C", "C", "C", "C", "C", "C", "C", "C", "C", "C", "C", "C", "C", "C", "C", "C", "C", "C", "C", "C", "C", "C", "C", "C", "C", "C", "C", "C", "C", "C", "C", "C", "C", "C", "C", "C", "C", "C", "C", "C", "C", "C", "C", "N", "N", "N", "N", "N", "N", "N", "N", "N", "N", "N", "N", "Y", "Y", "Rh", "Rh", "Rh", "Rh", "Y", "Y", "Rh", "Rh", "Rh", "Rh", "Y", "Y", "Rh", "Rh", "Rh", "Rh", "Y", "Y", "Rh", "Rh", "Rh", "Rh", "Y", "Y", "Rh", "Rh", "Rh", "Rh", "Y", "Y"], "cartesian_positions_angstrom": [[4.449, 10.236, -13.251], [4.362, 4.909, -13.255], [1.836, 4.871, -13.256], [1.922, 10.199, -13.255], [3.143, 2.215, -12.434], [3.142, 7.554, -12.236], [0.721, 0.929, -11.444], [0.531, 3.502, -11.444], [0.659, 8.869, -11.404], [0.593, 6.242, -11.408], [3.465, 10.457, -9.988], [2.834, 4.655, -9.988], [5.001, 3.703, -8.142], [1.296, 0.751, -8.139], [2.233, 3.371, -8.228], [4.056, 1.076, -8.229], [1.231, 8.0, -8.108], [4.993, 10.75, -8.128], [0.02, 7.128, -8.112], [2.515, 7.089, -8.149], [3.777, 8.048, -8.151], [1.296, 4.379, -8.13], [4.067, 4.696, -8.146], [2.228, 10.439, -8.146], [2.483, 2.633, -7.012], [3.81, 1.817, -7.014], [5.036, 2.721, -6.95], [1.258, 1.731, -6.947], [4.989, 9.801, -6.93], [1.304, 5.331, -6.932], [1.218, 8.852, -6.885], [2.549, 6.237, -6.927], [0.038, 6.281, -6.884], [3.742, 8.897, -6.927], [3.853, 5.387, -6.925], [2.437, 9.746, -6.923], [2.529, 3.556, -5.705], [3.765, 0.896, -5.706], [5.012, 10.675, -5.665], [0.02, 3.57, -5.672], [1.237, 0.878, -5.671], [3.795, 4.456, -5.679], [1.28, 4.457, -5.666], [2.499, -0.006, -5.677], [3.771, 8.016, -5.652], [2.521, 7.119, -5.652], [0.012, 7.131, -5.625], [1.246, 8.004, -5.626], [2.519, 2.67, -4.426], [3.774, 1.782, -4.426], [1.256, 1.777, -4.415], [5.039, 2.672, -4.414], [5.025, 9.796, -4.402], [2.512, 9.795, -4.402], [1.269, 5.337, -4.402], [3.772, 8.906, -4.398], [0.004, 6.224, -4.394], [3.78, 5.336, -4.404], [1.252, 8.908, -4.394], [2.523, 6.229, -4.399], [0.0, 7.121, -3.147], [3.777, 4.451, -3.147], [0.0, 0.0, -3.147], [3.777, 8.011, -3.147], [0.0, 3.561, -3.147], [3.777, 0.89, -3.147], [2.518, 7.121, -3.147], [1.259, 4.451, -3.147], [2.518, 0.0, -3.147], [1.259, 8.011, -3.147], [2.518, 3.561, -3.147], [1.259, 0.89, -3.147], [1.259, 8.902, -1.888], [0.0, 6.231, -1.888], [1.259, 1.78, -1.888], [0.0, 9.792, -1.888], [1.259, 5.341, -1.888], [0.0, 2.67, -1.888], [3.777, 8.902, -1.888], [2.518, 6.231, -1.888], [3.777, 1.78, -1.888], [2.518, 9.792, -1.888], [3.777, 5.341, -1.888], [2.518, 2.67, -1.888], [2.518, 0.0, -0.629], [1.259, 8.011, -0.629], [2.518, 3.561, -0.629], [1.259, 0.89, -0.629], [2.518, 7.121, -0.629], [1.259, 4.451, -0.629], [0.0, 0.0, -0.629], [3.777, 8.011, -0.629], [0.0, 3.561, -0.629], [3.777, 0.89, -0.629], [0.0, 7.121, -0.629], [3.777, 4.451, -0.629], [3.777, 1.78, 0.629], [2.518, 9.792, 0.629], [3.777, 5.341, 0.629], [2.518, 2.67, 0.629], [3.777, 8.902, 0.629], [2.518, 6.231, 0.629], [1.259, 1.78, 0.629], [0.0, 9.792, 0.629], [1.259, 5.341, 0.629], [0.0, 2.67, 0.629], [1.259, 8.902, 0.629], [0.0, 6.231, 0.629], [0.0, 3.561, 1.888], [3.777, 0.89, 1.888], [0.0, 7.121, 1.888], [3.777, 4.451, 1.888], [0.0, 0.0, 1.888], [3.777, 8.011, 1.888], [2.518, 3.561, 1.888], [1.259, 0.89, 1.888], [2.518, 7.121, 1.888], [1.259, 4.451, 1.888], [2.518, 0.0, 1.888], [1.259, 8.011, 1.888], [1.259, 5.341, 3.147], [0.0, 2.67, 3.147], [1.259, 8.902, 3.147], [0.0, 6.231, 3.147], [1.259, 1.78, 3.147], [0.0, 9.792, 3.147], [3.777, 5.341, 3.147], [2.518, 2.67, 3.147], [3.777, 8.902, 3.147], [2.518, 6.231, 3.147], [3.777, 1.78, 3.147], [2.518, 9.792, 3.147], [-0.001, 7.117, 4.407], [2.52, 0.001, 4.403], [2.518, 7.119, 4.408], [0.002, 0.002, 4.402], [3.778, 8.009, 4.403], [2.515, 3.564, 4.409], [-0.003, 3.56, 4.408], [1.259, 8.007, 4.404], [1.26, 0.893, 4.404], [3.777, 0.894, 4.405], [3.775, 4.451, 4.409], [1.256, 4.45, 4.409], [2.521, 9.789, 5.658], [0.005, 9.792, 5.654], [3.782, 8.899, 5.656], [-0.001, 6.229, 5.672], [2.515, 6.228, 5.673], [1.259, 1.789, 5.66], [1.263, 8.897, 5.659], [-0.005, 2.674, 5.667], [2.512, 2.679, 5.671], [1.255, 5.337, 5.675], [3.771, 5.34, 5.672], [3.771, 1.787, 5.663], [3.79, 8.009, 6.914], [1.262, 0.899, 6.908], [1.27, 8.007, 6.922], [0.011, 10.692, 6.9], [3.771, 0.892, 6.913], [2.523, 10.685, 6.908], [1.244, 4.452, 6.947], [0.005, 7.116, 6.929], [3.762, 4.459, 6.943], [2.52, 7.117, 6.933], [2.506, 3.568, 6.943], [5.016, 3.562, 6.932], [3.823, 8.922, 8.15], [2.546, 9.798, 8.163], [1.249, 1.783, 8.174], [1.289, 8.901, 8.169], [0.042, 9.802, 8.141], [3.751, 5.341, 8.217], [3.759, 1.769, 8.177], [2.511, 6.238, 8.215], [1.228, 5.337, 8.224], [4.991, 2.657, 8.179], [-0.002, 6.237, 8.203], [2.492, 2.679, 8.209], [1.288, 0.898, 9.426], [2.551, 10.678, 9.429], [2.6, 7.187, 9.461], [3.835, 8.074, 9.409], [1.306, 8.028, 9.455], [0.044, 10.656, 9.406], [3.827, 0.866, 9.431], [0.045, 7.117, 9.47], [4.928, 3.502, 9.457], [3.689, 4.469, 9.511], [1.133, 4.411, 9.502], [2.417, 3.571, 9.517], [1.332, 1.776, 10.629], [2.804, 6.523, 10.686], [0.019, 6.137, 10.672], [2.248, 2.732, 10.712], [3.84, 8.928, 10.635], [2.56, 9.84, 10.66], [1.281, 8.895, 10.669], [3.976, 1.62, 10.664], [0.93, 5.104, 10.732], [0.035, 9.81, 10.626], [4.859, 2.589, 10.674], [3.711, 5.491, 10.694], [2.579, 1.234, 12.578], [1.67, 6.184, 12.508], [4.641, 10.391, 13.975], [4.682, 2.469, 13.98], [4.547, 7.782, 13.987], [4.472, 5.039, 14.027], [2.065, 9.06, 14.815], [2.068, 3.751, 14.972], [3.381, 1.098, 15.806], [0.752, 6.417, 15.835], [3.278, 6.45, 15.837], [0.851, 1.079, 15.812], [4.582, 9.107, 16.78], [4.584, 3.767, 16.851], [2.039, 7.789, 17.73], [2.084, 2.428, 17.743], [2.051, 5.099, 17.755], [2.089, 10.427, 17.717], [4.559, 6.457, 18.685], [4.604, 1.076, 18.68], [3.324, 3.766, 19.681], [3.322, 9.113, 19.679], [0.807, 3.759, 19.68], [0.804, 9.115, 19.679], [2.042, 6.466, 20.679], [2.085, 1.076, 20.678], [4.573, 5.108, 21.606], [4.603, 10.43, 21.636], [4.593, 2.432, 21.613], [4.558, 7.795, 21.634], [2.064, 3.771, 22.501], [2.062, 9.113, 22.59]]}}], "notes_on_the_results": {"notes": ["the relaxation of cell 3 stopped before it had settled, so those values aren't a fully relaxed interface's", "the search could add or remove atoms at the chemical potentials given, as if from a reservoir, and the interface energy includes what that gained; had the two crystals been their only source, with pure elements left over, the same cells would give 6.31 J/m², or less if those elements reacted in turn"]}, "run_times": ["structure search with the learned potential PET-MAD, 3 runs (154 to 242 atoms): 1,304 to 2,111 s each on 16 vCPUs (AMD EPYC).", "r²SCAN relaxation in our DFT code, 3 runs (154 to 242 atoms): 536 to 2,399 s each on 16 vCPUs (Intel Xeon).", "r²SCAN single point in our DFT code, 3 runs (154 to 242 atoms): 667 to 1,580 s each on 16 vCPUs (Intel Xeon)."]}